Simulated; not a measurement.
{"formula": "KAgSrCl4", "space_group": "P2_1/m", "property": "refractive index and optical absorption", "method": {"name": "r²SCAN+rVV10 by independent particles, moved to HSE06's gap, without excitons, local fields, phonons or spin–orbit coupling", "program": "dft", "known_error": "In our tests on 54 crystals with direct gaps over 1.2 eV, it missed the refractive index measured below the gap by 3% on average, while Abbe numbers were about a quarter too high, and absorption near the edge was often only half the measured."}, "notes": ["The onsets rest on HSE06's gap, which is too narrow in such halides, and leave out excitons, which lower a real edge and so take back part of that error. In our tests on five, that gap lay from 1.5 eV under the measured edge of absorption to 0.3 above it.", "The remaining notes are on the crystal's structure and ground state.", "r²SCAN+rVV10 puts Cu's and Ag's filled d levels too high, so such a compound's gap is typically 1 to 2 eV too narrow, and can close."], "structure": {"cell": {"a": 7.021, "b": 6.834, "c": 8.517, "beta": 108.76}, "sites": [["K", "2e", 0.2258, 0.25, 0.0528], ["Ag", "2e", 0.7518, 0.25, 0.6969], ["Sr", "2e", 0.2296, 0.25, 0.5586], ["Cl", "2e", 0.5322, 0.25, 0.393], ["Cl", "2e", 0.544, 0.25, 0.88], ["Cl", "4f", 0.0238, 0.5115, 0.7258]], "relaxed_in": "r²SCAN+rVV10", "starting_structure": "a calculated one from the Alexandria database"}, "values": {"refractive_index_at_long_wavelengths": 1.71, "electronic_permittivity": 2.93, "refractive_index_at_589_nm": 1.74, "refractive_index_at_589_nm_by_polarisation": {"along b": 1.71, "at 39° from c": 1.74, "at 20° from a": 1.76}, "birefringence_at_long_wavelengths": 0.047, "birefringence_at_589_nm": 0.05, "abbe_number": 41, "onset_of_direct_absorption_at_1_per_μm_eV": 4.98, "onset_above_band_gap_eV": 0.3, "onset_of_direct_absorption_at_10_per_μm_eV": 6.21, "direct_absorption_at_589_nm_per_μm": 0, "efficiency_of_an_ideal_solar_cell_0.5_μm_thick_by_direct_absorption_percent": 0.0}, "ground_state": {"method": "r²SCAN+rVV10", "program": "dft", "energy_above_hull_meV_per_atom": 81, "magnetic_order": "none"}, "notes_on_the_results": {"notes": ["Every transition is moved up by 0.94 eV, which makes the least direct gap 4.77 eV, as in HSE06. The band gap in HSE06 is 4.68 eV, and without phonons nothing is absorbed between the two.", "The transition across r²SCAN+rVV10's least direct gap, at Γ, is weak: its Kane energy 2|p|²/m is 0.63 eV, as a mean over polarisations. That is summed over the 2 transitions within about 0.03 eV of the lowest. The first transition at that point whose mean Kane energy is 1 eV or more lies 2.55 eV higher.", "Some polarisation reaches 1 per μm at 4.80 eV, and at 5.26 eV all of them do, a spread of 0.46 eV. The first polarisation lies along b and the last nearly perpendicular to the bc plane, 90° apart.", "Up to 12 eV, the mean ε₂, smoothed by 0.1 eV, has peaks of 2.1 at 7.4 eV and 4.7 at 9.5 eV."]}, "run_times": {"this_property": ["HSE06 single point with band energies (14 atoms, 18 k-points, bands at 8 k-points): 31 s on 16 vCPUs (Intel Xeon).", "r²SCAN+rVV10 single point with independent-particle optics (14 atoms, 48 k-points, 146 bands, k·p interpolation between the k-points): 1.7 min on 4 vCPUs (Intel Xeon).", "r²SCAN+rVV10 single point with independent-particle optics (14 atoms, 48 k-points, 1 k-point for the optics, 44 empty bands): 56 s on 4 vCPUs (Intel Xeon).", "Together these used 19 vCPU-minutes."]}}